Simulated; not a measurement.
{"formula": "Cs2SnTe4", "space_group": "Pnma", "property": "orbital make-up of the electronic states", "method": {"name": "r²SCAN+rVV10, with Löwdin's projections of the states", "program": "our DFT code", "known_error": "In our tests on 61 crystals, our DFT code and VASP agreed within 0.05 eV on a centre and 1 point on a share nine times in ten, but another choice of orbitals often changes a share by 10 to 60% of itself, and typically moves a centre by 0.1 eV, or by 0.3 for an early metal's d and 0.7 for a metal's p."}, "notes": ["Our DFT code projects the states on free atoms' orbitals, made orthogonal by Löwdin's method, and our own script averages over energy, so counts and shares are approximate.", "A shell's centre is the mean energy of the middle 80% of its filled states, over all its element's atoms, and its marks are the means around their 10% and 90% points. Its count includes its share of the bonds, so a formally empty shell has one too.", "Energies are from the valence-band top, and states are counted down to −17 eV. A shell may have gaps between its marks, so its centre is a mean and needn't be a level. Weight in a distant band can pull a mark far out, and the centre too.", "The shares of the highest filled and the lowest empty state are means over any states that are degenerate with them. Those within 0.3 eV can differ, since a flatter band nearby can outweigh that state.", "The rest of the states lies in shells that aren't named, such as most elements' outer s, or in no orbital, as between the atoms. Most metals' empty p shells aren't projected on, so their neighbours' counts and shares take in part of that weight.", "The empty d shell of Cs isn't projected on, so the other atoms' shares take in part of that weight.", "These states are calculated without spin–orbit coupling, which would split Cs 5p, Sn 5p and Te 5p.", "The remaining notes are on the crystal's structure and ground state.", "Without spin–orbit coupling, a narrow gap in r²SCAN+rVV10 of a compound of Sb, Te, Hg or Tl can be too wide as well as too narrow."], "structure": {"cell": {"a": 12.581, "b": 11.889, "c": 7.771}, "sites": [["Cs", "8d", 0.1434, 0.055, 0.1028], ["Sn", "4c", 0.4372, 0.25, 0.9989], ["Te", "4c", 0.2747, 0.25, 0.7596], ["Te", "4c", 0.3777, 0.25, 0.3372], ["Te", "8d", 0.0732, 0.0695, 0.5897]], "relaxed_in": "r²SCAN+rVV10", "starting_structure": "a calculated one from the Materials Project"}, "values": {"filled_shells": {"Cs 5p": {"electrons_per_atom": 6.0, "centre_eV": -8.44, "lower_mark_eV": -8.7, "upper_mark_eV": -8.3}, "Sn 5s": {"electrons_per_atom": 1.4, "centre_eV": -7.53, "lower_mark_eV": -11.5, "upper_mark_eV": -4.5}, "Sn 5p": {"electrons_per_atom": 2.3, "centre_eV": null, "lower_mark_eV": null, "upper_mark_eV": -1.4}, "Te 5s": {"electrons_per_atom": 1.8, "centre_eV": -10.37, "lower_mark_eV": -12.2, "upper_mark_eV": -6.6}, "Te 5p": {"electrons_per_atom": 4.5, "centre_eV": -1.73, "lower_mark_eV": -4.5, "upper_mark_eV": -0.4}}, "shares_within_0.3_eV_of_the_valence_band_top_percent": {"Te 5p": 90, "Sn 5p": 3, "Te 5s": 2, "Sn 5s": 2, "the rest": 4}, "shares_within_0.3_eV_of_the_conduction_band_bottom_percent": {"Te 5p": 71, "Sn 5s": 14, "Sn 5p": 5, "Te 5s": 4, "the rest": 5}, "shares_of_the_highest_filled_state_percent": {"Te 5p": 92, "Sn 5p": 2, "Te 5s": 2, "Sn 5s": 1, "the rest": 3}, "shares_of_the_lowest_empty_state_percent": {"Te 5p": 69, "Sn 5s": 17, "Sn 5p": 5, "Te 5s": 4, "the rest": 5}}, "ground_state": {"method": "r²SCAN+rVV10", "program": "our DFT code", "energy_above_hull_meV_per_atom": 0, "magnetic_order": "none"}, "notes_on_the_results": {"notes": ["Part of Sn 5p lies far down, among the s bands, which pull its lower mark down to −10.6 eV, and can pull its centre too, which comes out at −4.04 eV, so neither is given as a value.", "The highest energy at which Cs 5p holds most of the states is −8.24 eV, and the next band begins 1.35 eV above that."]}, "run_times": {"this_property": ["Our DFT code, r²SCAN+rVV10 single point with density of states (28 atoms, 36 k-points, 175-point k-mesh for the density of states): 2.2 min on 16 vCPUs (AMD EPYC)."]}}